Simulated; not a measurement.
{"series": "The ions of M(MeCp)(C4H6), in the gas", "what_changes": "the central atom, M", "about": "These values are gathered from the members' own records, and the series may have further members that aren't given here. A pair of members is compared in the methods that have both. The methods disagree on it if two put it in opposite orders, each by more than any stated margin, and it's otherwise too close to tell if one is within that margin. Signs are counted likewise. A percentage is null where the mean size is within the margin. Agreement between methods doesn't show that they're right.", "quantities": [{"quantity": "the vertical ionisation energy, in eV", "methods_and_checks": ["Single points in PySCF, in a triple-zeta basis with diffuse functions (quadruple zeta for CCSD(T)), on ωB97X-D3(BJ) structures, with a shared spin–orbit shift and, unless the value is vertical, zero-point energy. A member may never have been made. The check that follows covers only the members that are marked as within it. On 24 measured vertical ionisation energies of transition metals' compounds (d⁰ and d¹⁰ halides and oxides, metallocenes and two carbonyls), ωB97M-V is off by a mean of 0.22 eV (2.3%), which passes the limit of 5% that was set beforehand, as do its trends."], "members": [{"member": "Co(MeCp)(C4H6)", "note": "The double hybrid lies 1.29 eV outside the other functionals' range for this value. Either side may be wrong, as where one determinant describes a species badly. In the reference determinant of B2GP-PLYP-D3(BJ), Co(MeCp)(C4H6)⁺ at the neutral's structure is a mixture of spins (⟨S²⟩ is 1.48, against 0.75 for a pure doublet), which makes B2GP-PLYP-D3(BJ) less sure.", "ωB97M-V": 6.7, "PBE0-D3(BJ)": 6.57, "r²SCAN-D4": 6.68, "B2GP-PLYP-D3(BJ)": 7.99}, {"member": "Rh(MeCp)(C4H6)", "ωB97M-V": 7.19, "PBE0-D3(BJ)": 7.08, "r²SCAN-D4": 7.02, "B2GP-PLYP-D3(BJ)": 7.17}, {"member": "Ir(MeCp)(C4H6)", "ωB97M-V": 7.21, "PBE0-D3(BJ)": 7.13, "r²SCAN-D4": 7.07, "B2GP-PLYP-D3(BJ)": 7.26}], "agreement": {"margin": 0.05, "all methods": {"on_each_member's_sign": {"agree": 3, "disagree": 0}, "on_each_pair's_order": {"agree": 0, "disagree": 2, "too_close_to_tell": 1}}, "PBE0-D3(BJ) against ωB97M-V": {"on_each_member's_sign": {"agree": 3, "disagree": 0}, "on_each_pair's_order": {"agree": 2, "disagree": 0, "too_close_to_tell": 1}, "mean_difference": -0.107, "mean_absolute_difference_as_percent_of_the_mean_size": 1.5, "mean_absolute_difference_in_changes_between_members_as_percent_of_their_mean_size": 9.8}, "r²SCAN-D4 against ωB97M-V": {"on_each_member's_sign": {"agree": 3, "disagree": 0}, "on_each_pair's_order": {"agree": 2, "disagree": 0, "too_close_to_tell": 1}, "mean_difference": -0.11, "mean_absolute_difference_as_percent_of_the_mean_size": 1.6, "mean_absolute_difference_in_changes_between_members_as_percent_of_their_mean_size": 29.4}, "B2GP-PLYP-D3(BJ) against ωB97M-V": {"on_each_member's_sign": {"agree": 3, "disagree": 0}, "on_each_pair's_order": {"agree": 0, "disagree": 2, "too_close_to_tell": 1}, "mean_difference": 0.44, "mean_absolute_difference_as_percent_of_the_mean_size": 6.4, "mean_absolute_difference_in_changes_between_members_as_percent_of_their_mean_size": 256.9}}}, {"quantity": "the adiabatic ionisation energy, in eV", "methods_and_checks": ["Single points in PySCF, in a triple-zeta basis with diffuse functions (quadruple zeta for CCSD(T)), on ωB97X-D3(BJ) structures, with a shared spin–orbit shift and, unless the value is vertical, zero-point energy. A member may never have been made. Each ion has the lowest form that any start reached. Other isomers weren't searched for, and may lie lower. The check that follows covers only the members that are marked as within it. On 23 measured adiabatic ionisation energies of transition metals' compounds (small oxides, carbonyls, Cp compounds and three monofluorides), ωB97M-V is off by a mean of 0.22 eV (2.9%), which passes the limit of 5% that was set beforehand, as do its trends."], "members": [{"member": "Co(MeCp)(C4H6)", "note": "The double hybrid lies 1.37 eV outside the other functionals' range for this value. Either side may be wrong, as where one determinant describes a species badly. In the reference determinant of B2GP-PLYP-D3(BJ), Co(MeCp)(C4H6)⁺ is a mixture of spins (⟨S²⟩ is 1.55, against 0.75 for a pure doublet), which makes B2GP-PLYP-D3(BJ) less sure.", "ωB97M-V": 6.31, "PBE0-D3(BJ)": 6.24, "r²SCAN-D4": 6.34, "B2GP-PLYP-D3(BJ)": 7.71}, {"member": "Rh(MeCp)(C4H6)", "ωB97M-V": 6.66, "PBE0-D3(BJ)": 6.6, "r²SCAN-D4": 6.56, "B2GP-PLYP-D3(BJ)": 6.72}, {"member": "Ir(MeCp)(C4H6)", "ωB97M-V": 6.73, "PBE0-D3(BJ)": 6.68, "r²SCAN-D4": 6.63, "B2GP-PLYP-D3(BJ)": 6.77}], "agreement": {"margin": 0.05, "all methods": {"on_each_member's_sign": {"agree": 3, "disagree": 0}, "on_each_pair's_order": {"agree": 0, "disagree": 2, "too_close_to_tell": 1}}, "PBE0-D3(BJ) against ωB97M-V": {"on_each_member's_sign": {"agree": 3, "disagree": 0}, "on_each_pair's_order": {"agree": 3, "disagree": 0}, "mean_difference": -0.06, "mean_absolute_difference_as_percent_of_the_mean_size": 0.9, "mean_absolute_difference_in_changes_between_members_as_percent_of_their_mean_size": 4.8}, "r²SCAN-D4 against ωB97M-V": {"on_each_member's_sign": {"agree": 3, "disagree": 0}, "on_each_pair's_order": {"agree": 3, "disagree": 0}, "mean_difference": -0.0567, "mean_absolute_difference_as_percent_of_the_mean_size": 1.2, "mean_absolute_difference_in_changes_between_members_as_percent_of_their_mean_size": 31.0}, "B2GP-PLYP-D3(BJ) against ωB97M-V": {"on_each_member's_sign": {"agree": 3, "disagree": 0}, "on_each_pair's_order": {"agree": 0, "disagree": 2, "too_close_to_tell": 1}, "mean_difference": 0.5, "mean_absolute_difference_as_percent_of_the_mean_size": 7.6, "mean_absolute_difference_in_changes_between_members_as_percent_of_their_mean_size": 323.8}}}, {"quantity": "the adiabatic electron affinity, in eV", "methods_and_checks": ["Single points in PySCF, in a triple-zeta basis with diffuse functions (quadruple zeta for CCSD(T)), on ωB97X-D3(BJ) structures, with a shared spin–orbit shift and, unless the value is vertical, zero-point energy. A member may never have been made. Each ion has the lowest form that any start reached. Other isomers weren't searched for, and may lie lower. The check that follows covers only the members that are marked as within it. On 36 measured adiabatic electron affinities of transition metals' compounds (mostly oxides and carbonyls, with only two halides), ωB97M-V is off by a mean of 0.20 eV (9.8%), which passes the limit of 12% that was set beforehand, as do its trends."], "members": [{"member": "Co(MeCp)(C4H6)", "note": "Co(MeCp)(C4H6)⁻ has 2 stretched or broken Co–C bonds (2.84, 3.58 Å). So this value isn't comparable with an intact ion's. The double hybrid lies 0.86 eV outside the other functionals' range for this value. Either side may be wrong, as where one determinant describes a species badly. The quartet of Co(MeCp)(C4H6)⁻ lies too close to its doublet to be sure of its spin. Its own record has more doubts.", "ωB97M-V": 0.21, "PBE0-D3(BJ)": 0.19, "r²SCAN-D4": -0.02, "B2GP-PLYP-D3(BJ)": -0.88}, {"member": "Rh(MeCp)(C4H6)", "note": "Rh(MeCp)(C4H6)⁻ has 1 stretched or broken Rh–C bond (3.75 Å). So this value isn't comparable with an intact ion's. In ωB97M-V the anion lies above the neutral and a free electron, so it's at best metastable.", "ωB97M-V": -0.25, "PBE0-D3(BJ)": -0.32}, {"member": "Ir(MeCp)(C4H6)", "note": "Ir(MeCp)(C4H6)⁻ has 1 stretched or broken Ir–C bond (4.13 Å). So this value isn't comparable with an intact ion's. In ωB97M-V the anion lies above the neutral and a free electron, so it's at best metastable.", "ωB97M-V": -0.73, "PBE0-D3(BJ)": -0.76, "r²SCAN-D4": -0.61, "B2GP-PLYP-D3(BJ)": -0.83}]}, {"quantity": "the peak of the total cross section for ionisation by electrons, in Å²", "methods_and_checks": ["The binary-encounter-Bethe (BEB) model, on PySCF's Hartree–Fock orbitals with its threshold moved to DFT's ionisation energy, or on G₀W₀'s levels from ωB97X-D3(BJ). Both have core potentials beyond Ne. On 1 measured peak cross section of a transition metal's compound, BEB on Hartree–Fock's levels is off by 0.30 Å² (2.0%), but that is too few to judge."], "members": [{"member": "Co(MeCp)(C4H6)", "BEB on Hartree–Fock's levels": 25.2, "BEB on G₀W₀'s levels": 29.8}, {"member": "Rh(MeCp)(C4H6)", "BEB on Hartree–Fock's levels": 28.3, "BEB on G₀W₀'s levels": 33.7}, {"member": "Ir(MeCp)(C4H6)", "BEB on Hartree–Fock's levels": 29.1, "BEB on G₀W₀'s levels": 34.4}], "agreement": {"BEB on G₀W₀'s levels against BEB on Hartree–Fock's levels": {"on_each_member's_sign": {"agree": 3, "disagree": 0}, "on_each_pair's_order": {"agree": 3, "disagree": 0}, "mean_difference": 5.1, "mean_absolute_difference_as_percent_of_the_mean_size": 18.5, "mean_absolute_difference_in_changes_between_members_as_percent_of_their_mean_size": 20.5}}}, {"quantity": "the mean static electronic polarisability, in Å³", "methods_and_checks": ["ωB97M-V without its VV10 term, in PySCF, with all electrons in x2c-TZVPPall and diffuse functions. The polarisability is the electronic part alone, from the dipole in small static fields. The check that follows covers only the members that are marked as within it. On 16 measured polarisabilities (of hydrides, halides, three metallocenes and OsO4), ωB97M-V is off by a mean of 0.31 Å³ (3.6%), which passes the limit of 6% that was set beforehand, as do its trends."], "members": [{"member": "Co(MeCp)(C4H6)", "ωB97M-V": 20.2}, {"member": "Rh(MeCp)(C4H6)", "ωB97M-V": 21.6}, {"member": "Ir(MeCp)(C4H6)", "ωB97M-V": 21.3}]}]}